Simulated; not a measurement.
{"material": "amorphous Ge₃₄Sb₁₃Se₃₀Te₂₃", "nominal_atomic_percent": {"Ge": 34.0, "Sb": 13.0, "Se": 30.0, "Te": 23.0}, "how_its_cells_were_made": "A learned potential (a NEP) cooled 6 melts of about 100 atoms (starting temperature 1200 K) at 0.7 K/ps, under 0.3 GPa, and another, PET-MAD, annealed them. VASP, in r²SCAN+rVV10 without spin, then relaxed each glass's atoms and volume at 0 K. The melts were cooled under a load, which was chosen to bring six trial glasses near their measured densities. So fast a quench leaves more disorder than a real glass has, and the composition may really crystallise or unmix.", "cell": "Number 4 of 6. One cell's values scatter about the glass's.", "atoms_in_the_cell": {"Ge": 34, "Sb": 14, "Se": 30, "Te": 23}, "structure": {"method": "A learned potential's quench, last relaxed in r²SCAN+rVV10 by our DFT code.", "cubic_cell_side_angstrom": 14.473, "positions_angstrom": {"Ge": [[2.39, 11.48, 4.74], [3.02, 13.71, 6.47], [2.83, 11.15, 8.91], [14.23, 8.28, 14.04], [5.47, 9.11, 3.42], [0.86, 1.58, 9.61], [10.98, 9.95, 11.98], [1.99, 11.55, 0.22], [1.36, 2.72, 6.84], [6.99, 1.96, 6.88], [13.49, 12.86, 3.48], [3.39, 2.36, 14.15], [9.59, 6.13, 12.07], [4.76, 0.35, 4.63], [12.87, 2.06, 12.18], [5.99, 5.78, 11.72], [7.56, 13.39, 11.84], [8.4, 10.11, 4.91], [10.3, 8.81, 8.13], [12.41, 8.25, 10.81], [0.02, 4.85, 3.65], [11.27, 8.54, 4.67], [0.15, 2.5, 1.68], [10.19, 14.14, 7.08], [7.3, 11.24, 10.54], [5.95, 3.34, 10.91], [14.11, 10.71, 0.17], [10.25, 1.41, 0.39], [12.15, 4.9, 0.71], [2.82, 9.45, 1.32], [11.78, 2.77, 8.72], [1.54, 5.4, 11.54], [10.99, 1.56, 3.78], [5.17, 13.94, 9.3]], "Sb": [[13.24, 6.19, 7.4], [6.62, 4.13, 1.06], [12.63, 13.64, 9.76], [7.35, 6.27, 5.12], [2.72, 1.8, 3.52], [3.47, 13.68, 11.41], [7.09, 2.43, 13.25], [8.74, 5.37, 8.51], [9.95, 13.87, 12.97], [13.72, 9.01, 3.56], [3.84, 7.36, 8.75], [9.1, 9.63, 13.94], [5.41, 13.02, 13.42], [8.17, 12.74, 4.05]], "Se": [[5.38, 6.57, 3.54], [1.96, 9.07, 8.21], [5.15, 9.47, 1.0], [1.32, 12.84, 8.26], [1.47, 1.09, 0.04], [12.49, 11.09, 1.95], [7.85, 13.31, 6.56], [3.93, 4.0, 1.3], [3.21, 11.1, 11.25], [13.38, 0.88, 7.94], [6.57, 1.9, 4.49], [12.02, 4.78, 3.03], [5.36, 0.94, 0.14], [11.23, 13.79, 4.86], [12.79, 9.08, 8.6], [10.21, 3.83, 14.23], [13.98, 3.54, 10.48], [7.01, 9.76, 12.48], [14.37, 0.06, 11.55], [10.99, 6.62, 6.03], [8.87, 1.2, 2.29], [11.54, 6.09, 10.5], [9.33, 8.55, 3.26], [14.14, 4.08, 14.27], [7.32, 0.3, 9.85], [1.1, 0.69, 5.29], [10.6, 10.41, 6.14], [0.17, 8.14, 11.67], [2.88, 9.23, 3.79], [10.92, 1.06, 10.44]], "Te": [[1.88, 5.33, 8.81], [13.44, 3.63, 5.85], [6.74, 6.5, 14.13], [5.05, 11.81, 7.69], [1.79, 7.08, 0.63], [12.58, 0.64, 1.49], [9.91, 11.13, 9.86], [3.81, 7.34, 11.6], [6.21, 4.69, 7.36], [3.29, 3.04, 11.65], [5.44, 12.68, 3.27], [12.89, 11.63, 12.52], [14.23, 10.97, 5.53], [1.79, 12.88, 2.49], [7.67, 7.35, 10.28], [7.07, 8.65, 6.68], [4.19, 1.36, 7.83], [9.03, 12.22, 0.59], [3.06, 4.02, 5.19], [11.85, 7.44, 0.2], [9.03, 3.76, 10.8], [0.51, 7.09, 5.39], [9.76, 2.39, 6.63]]}}, "density": {"method": "The volume that VASP's r²SCAN+rVV10 gave after the learned potential's quench.", "known_error": "It was about 4% under the measured density in 32 chalcogenide glasses and films.", "g_per_cm3": 5.19}, "thermal_conductivity": {"method": "Calculated by the harmonic theory of Allen and Feldman, in r²SCAN+rVV10 without spin, by our plane-wave PAW DFT code. That relaxed the cell's atoms again at its volume, to 0.003 eV/Å, and found its force constants by perturbation theory, at 300 eV and Γ. They were interpolated to 4×4×4 wavevectors, with the long-ranged forces of the Born charges. A mode's diffusivity sums its couplings to the others by the heat flux, and we gave that sum's delta function a Gaussian's standard deviation of 0.35 meV, which is four spacings of the lower half of the modes. The modes have Bose–Einstein statistics, and the structure is frozen at every temperature. Anharmonicity, the long free paths of sound waves, any electrons' heat and a film's interfaces are left out.", "known_error": "It usually reads low, and it failed its check on changes. For about 35 chalcogenide glasses and films at room temperature, it gave a median of about 0.75 of the measured value, and 0.6 to 1.15 for eight in ten. Most bulk selenides read about 0.7, as did Ge₂Sb₂Te₅, the best-measured film, while one laboratory's films and two Te-rich glasses mostly read high. It followed the changes among bulk Ge–Ga–Se glasses, but among like tellurides it did worse than assuming none. Other temperatures are unchecked, and many such glasses soften or crystallise below 600 K.", "at_300_k_w_per_m_k": 0.15, "along_x_y_and_z_at_300_k_w_per_m_k": [0.162, 0.151, 0.138], "by_temperature_w_per_m_k": {"100 K": 0.138, "150 K": 0.145, "200 K": 0.148, "250 K": 0.149, "300 K": 0.15, "400 K": 0.151, "500 K": 0.151, "600 K": 0.151}}, "dielectric_response": {"method": "Perturbation theory in r²SCAN+rVV10 by our DFT code, on one shifted k-point, with the ions' part from the harmonic modes at Γ. One soft mode can dominate that part in a cell.", "known_error": "These weren't checked against measurements, and defect levels in a quenched cell's gap can inflate them. In 99 chalcogenide cells the electronic constant was a median 6% above that of a method in VASP, and the static one 9%. In this cell, the program warned that the k-points may be too few for this response.", "electronic_dielectric_constant": 14.4, "static_dielectric_constant": 33.3, "mean_born_charges_e": {"Ge": 2.18, "Sb": 2.08, "Se": -2.18, "Te": -1.64}}, "run_times": ["r²SCAN+rVV10 relaxation, perturbation theory with a field and Allen–Feldman sums in our DFT code (101 atoms): 1,199 s on 16 vCPUs (AMD EPYC)."]}